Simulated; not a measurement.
{"series": "Quadrupole couplings: perfect cells of amorphous In–Ga oxide (In:Ga = 2:1)", "what_changes": "the cell, or the atom", "about": "These values are gathered from the members' own records, and the series may have further members that aren't given here. A pair of members is compared in the methods that have both. The methods disagree on it if two put it in opposite orders, each by more than any stated margin, and it's otherwise too close to tell if one is within that margin. Signs are counted likewise. A percentage is null where the mean size is within the margin. Agreement between methods doesn't show that they're right.", "quantities": [{"quantity": "the mean size of ¹¹⁵In's C_Q over a cell's atoms, in MHz", "methods_and_checks": ["Plane-wave PAW DFT in VASP 6.6.1, with the potentials In_d, Ga_d_GW, Zn, O and H, at 450 eV, in a periodic amorphous cell of about 72 metal atoms, made self-consistent at the one k-point (¼, ¼, ¼). Each run begins with a rough one in PBEsol, which in a charged cell gives a BRMIX warning, as it starts from neutral atoms. Every run is a single point at a structure that r²SCAN relaxed in our DFT code, in a cell that a learned potential had quenched. r²SCAN and LAK are meta-GGAs, and HSE06 is a screened hybrid. A quadrupole coupling, as NMR sees it, is C_Q = eQV_zz/h, where V_zz is the largest principal value in size of the electric field gradient at the nucleus, with the atoms at rest and no spin. η is that tensor's asymmetry, from 0 to 1, and near 1 the sign of C_Q means little. Q is 2.85783 for ²H, −25.58 for ¹⁷O, 772 for ¹¹⁵In, 107 for ⁷¹Ga and 122 for ⁶⁷Zn, in mb (Pyykkö, Mol. Phys. 116, 1328, 2018), the last good to 8%. The cores are frozen, so their polarisation is left out. Semicore r²SCAN frees the s and p shells under the metals' d shells, with their _sv_GW potentials at 520 eV. In, Ga and Zn count as bonded to O within 2.65, 2.35 and 2.5 Å, and to H within 2.45, 2.2 and 2.25, and H to O within 1.3. Against PySCF's r²SCAN with all electrons in 11 small molecules, the gradients at In, Ga and Zn were on average 10 to 12% too small with the usual potentials, and 2 to 4% with semicore ones, which free the next s and p shells. With either they were about 4% too small at O, and 3% too large at H. In four cells of amorphous InGaZnO₄, semicore potentials raised In's by 10%, Ga's by 9% and Zn's by 4%. No value here is corrected for that. In five defects' cells with the usual potentials, a cutoff of 600 eV or four k-points moved an element's in r²SCAN by under 1% on average. No larger cell was tried, and no second code has repeated a film. Against seven measured couplings of Zn, Ga and O in crystalline oxides and hydroxides, r²SCAN's median miss was 20%, which misses our bar of 15%, LAK's 20% and HSE06's 18%. r²SCAN's were 20 to 26% too small at three Ga, 43% at the one Zn, and up to 17% too large at three O. With semicore potentials, which we tried afterwards, its median miss was 18%. We found none at In or H, or in a film."], "members": [{"member": "cell 1", "r²SCAN": 196.0, "LAK": 195.0, "HSE06": 207.0, "semicore r²SCAN": 213.0}, {"member": "cell 2", "r²SCAN": 207.0, "LAK": 206.0, "HSE06": 218.0, "semicore r²SCAN": 224.0}, {"member": "cell 3", "r²SCAN": 190.0, "LAK": 188.0, "HSE06": 200.0, "semicore r²SCAN": 208.0}, {"member": "cell 4", "r²SCAN": 214.0, "LAK": 212.0, "HSE06": 225.0, "semicore r²SCAN": 230.0}, {"member": "cell 5", "r²SCAN": 192.0, "LAK": 190.0, "HSE06": 202.0, "semicore r²SCAN": 208.0}, {"member": "cell 6", "r²SCAN": 205.0, "LAK": 203.0, "HSE06": 215.0, "semicore r²SCAN": 222.0}, {"member": "cell 7", "r²SCAN": 206.0, "LAK": 204.0, "HSE06": 217.0, "semicore r²SCAN": 224.0}, {"member": "cell 8", "r²SCAN": 217.0, "LAK": 215.0, "HSE06": 228.0, "semicore r²SCAN": 234.0}], "agreement": {"margin": 2.0, "all methods": {"on_each_member's_sign": {"agree": 8, "disagree": 0}, "on_each_pair's_order": {"agree": 24, "disagree": 0, "too_close_to_tell": 4}}, "LAK against r²SCAN": {"on_each_member's_sign": {"agree": 8, "disagree": 0}, "on_each_pair's_order": {"agree": 24, "disagree": 0, "too_close_to_tell": 4}, "mean_difference": -1.75, "mean_absolute_difference_as_percent_of_the_mean_size": 0.9, "mean_absolute_difference_in_changes_between_members_as_percent_of_their_mean_size": 3.6}, "HSE06 against r²SCAN": {"on_each_member's_sign": {"agree": 8, "disagree": 0}, "on_each_pair's_order": {"agree": 24, "disagree": 0, "too_close_to_tell": 4}, "mean_difference": 10.6, "mean_absolute_difference_as_percent_of_the_mean_size": 5.2, "mean_absolute_difference_in_changes_between_members_as_percent_of_their_mean_size": 4.5}, "semicore r²SCAN against r²SCAN": {"on_each_member's_sign": {"agree": 8, "disagree": 0}, "on_each_pair's_order": {"agree": 24, "disagree": 0, "too_close_to_tell": 4}, "mean_difference": 17.0, "mean_absolute_difference_as_percent_of_the_mean_size": 8.4, "mean_absolute_difference_in_changes_between_members_as_percent_of_their_mean_size": 7.2}}}, {"quantity": "the mean size of ⁷¹Ga's C_Q over a cell's atoms, in MHz", "methods_and_checks": ["Plane-wave PAW DFT in VASP 6.6.1, with the potentials In_d, Ga_d_GW, Zn, O and H, at 450 eV, in a periodic amorphous cell of about 72 metal atoms, made self-consistent at the one k-point (¼, ¼, ¼). Each run begins with a rough one in PBEsol, which in a charged cell gives a BRMIX warning, as it starts from neutral atoms. Every run is a single point at a structure that r²SCAN relaxed in our DFT code, in a cell that a learned potential had quenched. r²SCAN and LAK are meta-GGAs, and HSE06 is a screened hybrid. A quadrupole coupling, as NMR sees it, is C_Q = eQV_zz/h, where V_zz is the largest principal value in size of the electric field gradient at the nucleus, with the atoms at rest and no spin. η is that tensor's asymmetry, from 0 to 1, and near 1 the sign of C_Q means little. Q is 2.85783 for ²H, −25.58 for ¹⁷O, 772 for ¹¹⁵In, 107 for ⁷¹Ga and 122 for ⁶⁷Zn, in mb (Pyykkö, Mol. Phys. 116, 1328, 2018), the last good to 8%. The cores are frozen, so their polarisation is left out. Semicore r²SCAN frees the s and p shells under the metals' d shells, with their _sv_GW potentials at 520 eV. In, Ga and Zn count as bonded to O within 2.65, 2.35 and 2.5 Å, and to H within 2.45, 2.2 and 2.25, and H to O within 1.3. Against PySCF's r²SCAN with all electrons in 11 small molecules, the gradients at In, Ga and Zn were on average 10 to 12% too small with the usual potentials, and 2 to 4% with semicore ones, which free the next s and p shells. With either they were about 4% too small at O, and 3% too large at H. In four cells of amorphous InGaZnO₄, semicore potentials raised In's by 10%, Ga's by 9% and Zn's by 4%. No value here is corrected for that. In five defects' cells with the usual potentials, a cutoff of 600 eV or four k-points moved an element's in r²SCAN by under 1% on average. No larger cell was tried, and no second code has repeated a film. Against seven measured couplings of Zn, Ga and O in crystalline oxides and hydroxides, r²SCAN's median miss was 20%, which misses our bar of 15%, LAK's 20% and HSE06's 18%. r²SCAN's were 20 to 26% too small at three Ga, 43% at the one Zn, and up to 17% too large at three O. With semicore potentials, which we tried afterwards, its median miss was 18%. We found none at In or H, or in a film."], "members": [{"member": "cell 1", "r²SCAN": 18.1, "LAK": 18.2, "HSE06": 18.7, "semicore r²SCAN": 19.8}, {"member": "cell 2", "r²SCAN": 16.0, "LAK": 16.1, "HSE06": 16.6, "semicore r²SCAN": 17.4}, {"member": "cell 3", "r²SCAN": 18.8, "LAK": 18.9, "HSE06": 19.5, "semicore r²SCAN": 20.4}, {"member": "cell 4", "r²SCAN": 18.2, "LAK": 18.4, "HSE06": 18.8, "semicore r²SCAN": 19.7}, {"member": "cell 5", "r²SCAN": 18.1, "LAK": 18.2, "HSE06": 18.8, "semicore r²SCAN": 19.6}, {"member": "cell 6", "r²SCAN": 16.8, "LAK": 16.9, "HSE06": 17.3, "semicore r²SCAN": 18.1}, {"member": "cell 7", "r²SCAN": 19.4, "LAK": 19.5, "HSE06": 20.0, "semicore r²SCAN": 21.1}, {"member": "cell 8", "r²SCAN": 15.0, "LAK": 15.1, "HSE06": 15.5, "semicore r²SCAN": 16.2}], "agreement": {"margin": 0.2, "all methods": {"on_each_member's_sign": {"agree": 8, "disagree": 0}, "on_each_pair's_order": {"agree": 25, "disagree": 0, "too_close_to_tell": 3}}, "LAK against r²SCAN": {"on_each_member's_sign": {"agree": 8, "disagree": 0}, "on_each_pair's_order": {"agree": 25, "disagree": 0, "too_close_to_tell": 3}, "mean_difference": 0.112, "mean_absolute_difference_as_percent_of_the_mean_size": 0.6, "mean_absolute_difference_in_changes_between_members_as_percent_of_their_mean_size": 1.4}, "HSE06 against r²SCAN": {"on_each_member's_sign": {"agree": 8, "disagree": 0}, "on_each_pair's_order": {"agree": 25, "disagree": 0, "too_close_to_tell": 3}, "mean_difference": 0.6, "mean_absolute_difference_as_percent_of_the_mean_size": 3.4, "mean_absolute_difference_in_changes_between_members_as_percent_of_their_mean_size": 4.9}, "semicore r²SCAN against r²SCAN": {"on_each_member's_sign": {"agree": 8, "disagree": 0}, "on_each_pair's_order": {"agree": 25, "disagree": 0, "too_close_to_tell": 3}, "mean_difference": 1.49, "mean_absolute_difference_as_percent_of_the_mean_size": 8.5, "mean_absolute_difference_in_changes_between_members_as_percent_of_their_mean_size": 12.4}}}, {"quantity": "the mean size of ¹⁷O's C_Q over a cell's atoms, in MHz", "methods_and_checks": ["Plane-wave PAW DFT in VASP 6.6.1, with the potentials In_d, Ga_d_GW, Zn, O and H, at 450 eV, in a periodic amorphous cell of about 72 metal atoms, made self-consistent at the one k-point (¼, ¼, ¼). Each run begins with a rough one in PBEsol, which in a charged cell gives a BRMIX warning, as it starts from neutral atoms. Every run is a single point at a structure that r²SCAN relaxed in our DFT code, in a cell that a learned potential had quenched. r²SCAN and LAK are meta-GGAs, and HSE06 is a screened hybrid. A quadrupole coupling, as NMR sees it, is C_Q = eQV_zz/h, where V_zz is the largest principal value in size of the electric field gradient at the nucleus, with the atoms at rest and no spin. η is that tensor's asymmetry, from 0 to 1, and near 1 the sign of C_Q means little. Q is 2.85783 for ²H, −25.58 for ¹⁷O, 772 for ¹¹⁵In, 107 for ⁷¹Ga and 122 for ⁶⁷Zn, in mb (Pyykkö, Mol. Phys. 116, 1328, 2018), the last good to 8%. The cores are frozen, so their polarisation is left out. Semicore r²SCAN frees the s and p shells under the metals' d shells, with their _sv_GW potentials at 520 eV. In, Ga and Zn count as bonded to O within 2.65, 2.35 and 2.5 Å, and to H within 2.45, 2.2 and 2.25, and H to O within 1.3. Against PySCF's r²SCAN with all electrons in 11 small molecules, the gradients at In, Ga and Zn were on average 10 to 12% too small with the usual potentials, and 2 to 4% with semicore ones, which free the next s and p shells. With either they were about 4% too small at O, and 3% too large at H. In four cells of amorphous InGaZnO₄, semicore potentials raised In's by 10%, Ga's by 9% and Zn's by 4%. No value here is corrected for that. In five defects' cells with the usual potentials, a cutoff of 600 eV or four k-points moved an element's in r²SCAN by under 1% on average. No larger cell was tried, and no second code has repeated a film. Against seven measured couplings of Zn, Ga and O in crystalline oxides and hydroxides, r²SCAN's median miss was 20%, which misses our bar of 15%, LAK's 20% and HSE06's 18%. r²SCAN's were 20 to 26% too small at three Ga, 43% at the one Zn, and up to 17% too large at three O. With semicore potentials, which we tried afterwards, its median miss was 18%. We found none at In or H, or in a film."], "members": [{"member": "cell 1", "r²SCAN": 3.9, "LAK": 3.64, "HSE06": 4.07, "semicore r²SCAN": 3.9}, {"member": "cell 2", "r²SCAN": 3.39, "LAK": 3.18, "HSE06": 3.53, "semicore r²SCAN": 3.39}, {"member": "cell 3", "r²SCAN": 3.56, "LAK": 3.34, "HSE06": 3.71, "semicore r²SCAN": 3.56}, {"member": "cell 4", "r²SCAN": 3.38, "LAK": 3.17, "HSE06": 3.53, "semicore r²SCAN": 3.38}, {"member": "cell 5", "r²SCAN": 3.42, "LAK": 3.21, "HSE06": 3.57, "semicore r²SCAN": 3.42}, {"member": "cell 6", "r²SCAN": 3.79, "LAK": 3.53, "HSE06": 3.97, "semicore r²SCAN": 3.79}, {"member": "cell 7", "r²SCAN": 3.63, "LAK": 3.4, "HSE06": 3.8, "semicore r²SCAN": 3.63}, {"member": "cell 8", "r²SCAN": 3.4, "LAK": 3.21, "HSE06": 3.55, "semicore r²SCAN": 3.4}], "agreement": {"margin": 0.02, "all methods": {"on_each_member's_sign": {"agree": 8, "disagree": 0}, "on_each_pair's_order": {"agree": 24, "disagree": 0, "too_close_to_tell": 4}}, "LAK against r²SCAN": {"on_each_member's_sign": {"agree": 8, "disagree": 0}, "on_each_pair's_order": {"agree": 24, "disagree": 0, "too_close_to_tell": 4}, "mean_difference": -0.224, "mean_absolute_difference_as_percent_of_the_mean_size": 6.3, "mean_absolute_difference_in_changes_between_members_as_percent_of_their_mean_size": 12.5}, "HSE06 against r²SCAN": {"on_each_member's_sign": {"agree": 8, "disagree": 0}, "on_each_pair's_order": {"agree": 24, "disagree": 0, "too_close_to_tell": 4}, "mean_difference": 0.157, "mean_absolute_difference_as_percent_of_the_mean_size": 4.4, "mean_absolute_difference_in_changes_between_members_as_percent_of_their_mean_size": 6.8}, "semicore r²SCAN against r²SCAN": {"on_each_member's_sign": {"agree": 8, "disagree": 0}, "on_each_pair's_order": {"agree": 24, "disagree": 0, "too_close_to_tell": 4}, "mean_difference": 0.0, "mean_absolute_difference_as_percent_of_the_mean_size": 0.0, "mean_absolute_difference_in_changes_between_members_as_percent_of_their_mean_size": 0.0}}}]}